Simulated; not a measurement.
{"formula": "SrLaPd4In2", "space_group": "P-6m2", "property": "surface energy and work function", "of": {"face": "(1 0 -1 1)", "terminations": ["Pd, with Pd at 0.75 Å beneath it as cut", "In, with Pd at 1.03 Å beneath it as cut"]}, "method": {"name": "r²SCAN on a slab", "program": "dft", "known_error": "In our r²SCAN tests, work functions were 0.2 eV too low on average and up to 0.7 (37 faces of 16 crystals), and five elements' mean surface energies within 21% of measurement; compounds' are untested."}, "notes": ["The surface stress is rough: in our test on one face of a metal, it went from 0.8 to 1.9 N/m with the mesh and the thickness.", "The cut isn't flat, but goes round some atoms.", "The cut breaks 12.2 Pd–In (2.73 to 2.78 Å), 8.2 Sr–Pd (3.22 to 3.30 Å), 6.1 Sr–In (3.65 Å), 4.1 La–In (3.60 Å), 4.1 La–Pd (3.16 Å) and 4.1 Pd–Pd (2.97 Å) bonds per nm², for the two new faces together.", "The slab's two sides differ, so its energy and stress are their means, and any pair of numbers is in the order of the terminations.", "The slab is bare and stoichiometric. A learned potential (PET-OMat) chose its cut and starting positions, from which r²SCAN relaxed it, with its middle held. A reconstruction may have been missed, and no other thickness was tried."], "structure": {"cell": {"a": 4.639, "c": 9.778}, "sites": [["Sr", "1a", 0, 0, 0], ["La", "1d", "1/3", "2/3", 0.5], ["Pd", "2g", 0, 0, 0.3288], ["Pd", "2h", "1/3", "2/3", 0.1974], ["In", "2i", "2/3", "1/3", 0.2536]], "relaxed_in": "r²SCAN", "starting_structure": "a calculated one from the Open Quantum Materials Database", "slab": {"atoms": 24, "thickness_A": 11.1, "surface_cell": {"a": 4.64, "b": 10.82, "gamma": 77.6}}}, "values": {"mean_surface_energy_J_per_m2": 1.06, "work_function_eV": [4.1, 3.7], "mean_tensile_surface_stress_averaged_over_directions_N_per_m": 0.7, "outer_atoms_move_out_from_slab_middle_A": [{"Pd": -0.34}, {"In": -0.12}]}, "ground_state": {"method": "r²SCAN", "program": "dft", "energy_above_hull_meV_per_atom": 14, "magnetic_order": "none"}, "notes_on_the_results": {"notes": ["Another cut of this face gives 1.07 J/m², as the mean of its two sides."]}, "run_times": {"this_property": ["The learned potential PET-OMat, first guess at the structure, which DFT may not use (8 atoms): 8 s on 4 vCPUs (Intel Xeon).", "The learned potential PET-OMat, screening and relaxations of candidate slabs, 3 runs (at most 112 atoms): from 48 s (1 face) to 2.4 min (12 faces) on 16 vCPUs, summing to 4.0 min.", "r²SCAN relaxation in a fixed cell, 6 runs (cell with vacuum): from 21 s (16 atoms, 64 k-points, 5 steps) to 3.8 min (48 atoms, 16 k-points, 5 steps) on 16 vCPUs, summing to 9.1 min.", "r²SCAN single point, 8 runs: from 15 s (16 atoms, 144 k-points, cell with vacuum) to 97 s (48 atoms, 36 k-points, cell with vacuum) on 16 vCPUs (AMD EPYC), summing to 6.7 min.", "r²SCAN single point, 3 runs (8 atoms): from 30 s (1,008 k-points) to 3.0 min (1,080 k-points) on 4 vCPUs (AMD EPYC), summing to 5.7 min.", "Together these used 5.7 vCPU-hours.", "These runs were for 6 cuts of its faces together."]}}